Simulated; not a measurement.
{"formula": "Ba2CoRuO6", "space_group": "I4/mmm", "property": "magnetocrystalline anisotropy and orbital moments", "method": {"name": "r²SCAN with spin–orbit coupling, by second variation with a local stand-in for r²SCAN's exchange–correlation kernel in the spins' response", "program": "dft", "known_error": "On 20 ferromagnetic metals in our tests, given their measured structures and orders, it had the measured easy direction for 15 and the anisotropy constant within a factor of two for 10, but another order can reverse its sign."}, "notes": ["These values belong to the calculated collinear order, which may well not be the real one, and another order would have others.", "The finest k-mesh has 1,960 points, with 146 empty bands and a smearing of 0.1 eV.", "In the calculated order, spins are opposed in all of the Co–Ru pairs at 3.92 Å and in none at 4.07 Å. The real crystal's pattern can be another.", "An element's sites are numbered as they come in the structure.", "The remaining notes are on the crystal's structure and ground state.", "r²SCAN+U can choose the wrong magnetic order, or give one to a crystal that really has none.", "With a U, an order of the d orbitals can distort a crystal far more than it really does."], "caution": "Some of these results are doubtful; see the notes after them.", "values": {"anisotropy_constant_MJ_per_m3": null}, "structure": {"cell": {"a": 5.756, "c": 7.836}, "sites": [["Ba", "4d", 0, 0.5, 0.25], ["Co", "2a", 0, 0, 0], ["Ru", "2b", 0, 0, 0.5], ["O", "4e", 0, 0, 0.2523], ["O", "8h", 0.2619, 0.2619, 0]], "relaxed_in": "r²SCAN+U (U = 2.3 eV on Co)", "starting_structure": "a calculated one from the Alexandria database"}, "ground_state": {"method": "r²SCAN+U", "program": "dft", "energy_above_hull_meV_per_atom": 38, "magnetic_order": "antiferromagnetic"}, "notes_on_the_results": {"notes": ["None of the figures below is given as a value, since r²SCAN opens a gap that the crystal lacks in its ground state.", "Spin–orbit coupling is added to the collinear state by second variation. In r²SCAN the spin moments within atomic spheres are Co ±2.83, Ru ±1.31, O2 ±0.22, O1 ±0.15 μB. This calculation leaves out the U, so its moments and gap differ from the ground state's. The magnetic atoms are taken to be those of Co and Ru. Without spin–orbit coupling, and on a rough k-mesh, the gap is about 0.2 eV, though the ground state's bands touch or overlap between its points.", "The easiest direction comes out as c. Spins along a cost 0.0045 meV per magnetic atom more, and along b, the hardest, 0.0185. The barrier between the first two is K = 0.011 MJ/m³, to within about 0.044 from the k-points and their smearing.", "Orbital moments within atomic spheres, in second variation, with the spins along c and then along a, and positive where parallel to the atom's spin: Co 0.084 and 0.084; Ru −0.015 and −0.026; O2 0.005 and 0.002 μB.", "The remaining notes are on the crystal's structure and ground state.", "The crystal's relaxation began in space group Fm-3m with 10 atoms in the primitive cell, and didn't keep that symmetry.", "The crystal lies 38 meV per atom above another structure of this formula, one from our own calculations in space group C2/m.", "Against the structure on which the magnetic orders were first compared, the lowest one's relaxation strains the crystal by up to 2.7% and shifts atoms by up to 0.06 Å.", "The crystal comes out as a metal with its U, which suits insulators: a U favours moments, and an order of charges or orbitals that would open a gap can be missed.", "The ground state leaves out spin–orbit coupling, which is strong on Ru, and can change or remove the moments, and with them the order and any gap."]}, "run_times": {"this_property": ["r²SCAN single point with force-theorem magnetic anisotropy, 2 runs (20 atoms, 245 k-points, spin-polarised): 2.3 min and 6.4 min (1,960-point k-mesh for the non-self-consistent bands) on 16 vCPUs (Intel Xeon).", "pymatgen, Ewald sums of magnetic dipoles: 1 s on 4 vCPUs (AMD EPYC).", "Together these used 2.3 vCPU-hours."]}}